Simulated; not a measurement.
{"formula": "Pb3MnBr6Cl2", "space_group": "C2/m", "property": "magnetic ground state among collinear orders", "method": {"name": "r²SCAN+U+rVV10 (U = 1.7 eV on Mn)", "program": "dft", "known_error": "On oxides and halides with a U in our tests, it told rightly whether a magnet has a net moment or is an antiferromagnet in 158 of 184, missed measured ordered moments by 0.3 μB on average, and gave an order to 10 of 11 that really have none. Its competing phases and elements may have used any of our builds. Put on one zero, their energies agreed within 0.13 meV per atom in nine of ten, but about one magnetic run in fifty ended in another state."}, "notes": ["The moments are spins alone, and a site's is that within a sphere whose radius is about 0.4 of its atom's shortest bond.", "The values with spin–orbit coupling rest on a further run, with no atom moved and the spins started along c. All the others leave it out.", "In our tests on five chlorides and bromides, the gap in r²SCAN with a U was up to 1.5 eV too narrow.", "With spin–orbit coupling a gap in r²SCAN+U+rVV10 is usually too narrow, so it needn't be nearer the real one than the gap without."], "caution": "Some of these results are doubtful; see the notes after them.", "values": {"magnetic_order": "antiferromagnetic", "kind_of_order_is_decided_in_this_method": true, "net_moment_μB_per_formula_unit": 0.0, "site_moments_μB": {"Mn": [4.57, -4.57]}, "with_spin_orbit": {"sizes_of_spin_moments_μB": {"Mn": 4.56}}, "without_it_on_the_same_k_points": {"sizes_of_spin_moments_μB": {"Mn": 4.57}}, "list_of_orders": [{"order": "the ground state's order (spins opposed in all of the Mn–Mn pairs at 6.36 Å, none at 8.38 Å and all at 8.43 Å)", "energy_meV_per_magnetic_atom": -1.1}, {"order": "spins opposed in all of the Mn–Mn pairs at 6.36 Å, none at 8.38 Å and none at 8.43 Å", "energy_meV_per_magnetic_atom": -0.9}, {"order": "spins opposed in none of the Mn–Mn pairs at 6.36 Å, all at 8.38 Å and half at 8.43 Å", "energy_meV_per_magnetic_atom": -0.8}, {"order": "spins opposed in all of the Mn–Mn pairs at 6.36 Å, all at 8.38 Å and half at 8.43 Å", "energy_meV_per_magnetic_atom": -0.4}, {"order": "parallel spins", "energy_meV_per_magnetic_atom": 0}]}, "structure": {"cell": {"a": 14.633, "b": 8.382, "c": 6.364, "beta": 92.36}, "sites": [["Pb", "2a", 0, 0, 0], ["Pb", "4f", 0.25, 0.25, 0.5], ["Mn", "2d", 0, 0.5, 0.5], ["Br", "4i", 0.3556, 0, 0.7498], ["Br", "8j", 0.0793, 0.2686, 0.7456], ["Cl", "4i", 0.173, 0, 0.2338]], "relaxed_in": "r²SCAN+U+rVV10 (U = 1.7 eV on Mn)", "starting_structure": "a calculated one from the Alexandria database"}, "ground_state": {"method": "r²SCAN+U+rVV10", "program": "dft", "energy_above_hull_meV_per_atom": 69}, "notes_on_the_results": {"notes": ["By their coarse meshes of k-points, the list's energies can be several meV off.", "Spins are opposed in all of the Mn–Mn pairs at 6.36 Å and in none at 8.38 Å. With its spins parallel, the net moment is 5.00 μB per formula unit, which counts the spin outside the spheres too.", "This is the lowest state found from six collinear starts. The list's distances and energies, per Mn, are from rougher runs with fewer k-points, on the structure relaxed from parallel spins. With the full k-points, and relaxed only where that promised a gain, this state lies 1.1 meV per Mn below parallel spins. Relaxing this order promised next to no gain, so its structure is the one to which the parallel start relaxed. The list leaves out further states, from −0.4 up."]}}